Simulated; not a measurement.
{"formula": "Hf4ZrTi3", "space_group": "Pmm2", "property": "magnetic ground state among collinear orders", "method": {"name": "r²SCAN", "program": "our DFT code", "known_error": "On metals with no moment on V to Ni or in an f shell in our tests, it told rightly whether a magnet has a net moment or is an antiferromagnet in 4 of 7, gave moments to 7 of 18 that have no magnetic order, and made weak magnets' moments several times too large. Its competing phases and elements may have used any of our builds. Put on one zero, their energies agreed within 0.13 meV per atom in nine of ten, but about one magnetic run in fifty ended in another state."}, "notes": ["The moments are spins alone, and a site's is that within a sphere whose radius is about 0.4 of its atom's shortest bond.", "A label such as Hf2 counts that element's sites, in the structure's order.", "The values with spin–orbit coupling rest on a further run, with no atom moved and the spins started along c. All the others leave it out."], "caution": "Some of these results are doubtful; see the notes after them.", "values": {"magnetic_order": "ferromagnetic", "kind_of_order_is_decided_in_this_method": false, "net_moment_μB_per_formula_unit": 0.63, "magnetisation_T": 0.044, "site_moments_μB": {"Hf2": -0.05, "Hf3": -0.08, "Ti1": 0.47, "Ti2": 0.22, "Ti3": 0.08}, "spin_polarisation_at_fermi_level_percent": -4, "with_spin_orbit": {"sizes_of_spin_moments_μB": {"Ti": {"from": 0.1, "to": 0.49}}, "net_spin_moment_μB_per_formula_unit": 0.72}, "without_it_on_the_same_k_points": {"sizes_of_spin_moments_μB": {"Ti": {"from": 0.11, "to": 0.5}}, "net_spin_moment_μB_per_formula_unit": 0.74}, "list_of_orders": [{"order": "parallel spins", "energy_meV_per_magnetic_atom": 0}, {"order": "spins opposed in none of the Ti1–Ti1 pairs at 4.75 Å and all of the Ti1–Ti2 pairs at 7.69 Å", "energy_meV_per_magnetic_atom": 3.1}, {"order": "spins opposed in all of the Ti1–Ti1 pairs at 4.75 Å (0.2 μB on only half of the Ti)", "energy_meV_per_magnetic_atom": 11.0}]}, "structure": {"cell": {"a": 3.049, "b": 4.748, "c": 11.366}, "sites": [["Hf", "1a", 0, 0, 0], ["Hf", "1b", 0, 0.5, 0.3423], ["Hf", "1c", 0.5, 0, 0.4853], ["Hf", "1d", 0.5, 0.5, 0.8548], ["Zr", "1a", 0, 0, 0.7324], ["Ti", "1b", 0, 0.5, 0.6021], ["Ti", "1c", 0.5, 0, 0.2318], ["Ti", "1d", 0.5, 0.5, 0.1092]], "relaxed_in": "r²SCAN", "starting_structure": "a calculated one from the Alexandria database"}, "ground_state": {"method": "r²SCAN", "program": "our DFT code", "energy_above_hull_meV_per_atom": 49}, "repeats": [{"of": "relaxation and ground state", "report": ["VASP relaxed Hf₄ZrTi₃ again in r²SCAN, from our DFT code's structure but with its own starting spins, with VASP's own PAW files and energies of the elements. Our DFT code's values are in brackets.", "It has space group Pmm2, with a = 3.048 Å (3.049 Å), b = 4.740 Å (4.748 Å), c = 11.357 Å (11.366 Å), and no atom shifted by more than 0.006 Å within the cell.", "Formation energy: 0.032 eV per atom (0.034).", "Volume: 20.51 Å³ per atom (20.57).", "Gap: 0.00 eV (0.00).", "Net moment: 0.63 μB per formula unit (0.63).", "Largest site moment: 0.46 μB (0.47).", "Magnetism: undecided, since the lowest states are too close to rank with confidence. One has opposed spins and no net moment, and the results here are for another, which is ferromagnetic, with a net moment of 0.63 μB per formula unit (μ₀M = 0.045 T). The moments within atomic spheres, whose radii are about 0.4 of each atom's shortest bond and so grow with it, are Hf2 −0.05, Hf3 −0.08, Ti1 0.46, Ti2 0.22, Ti3 0.08 μB. DFT often gives a metal weak moments that the real one lacks, so these may not be real.", "No state is clearly lower than this one, of those found from 11 collinear starts. On the structure relaxed from parallel spins, rougher runs with fewer k-points give the states these energies in meV per magnetic atom, by the share of pairs that are opposed: none of Ti1–Ti1 at 3.05 Å, none at 4.75 Å and all of Ti1–Ti2 at 7.69 Å, −1.8; parallel, 0; parallel (0.4 μB on only half of the Ti), +0.8. With each relaxed and with the full k-points, the best other state lies 0.9 meV per magnetic atom lower. That is within these runs' error, and here parallel spins are shown. The list leaves out further states, from +6.6 up. The atoms that count as magnetic here are 1/3 of the Ti."], "run_times": {"this_calculation": ["VASP, r²SCAN single point, 10 runs (8 atoms): from 3.0 min (30 k-points, spin-polarised, light settings) to 80 min (192 k-points, spin-polarised, light settings) on 4 vCPUs, summing to 6.7 h.", "VASP, r²SCAN single point, 12 runs (spin-polarised): from 17 min (16 atoms, 80 k-points, light settings) to 4.6 h (32 atoms, 54 k-points, light settings) on 16 vCPUs, summing to 18 h.", "The learned potential PET-OMat, finite-difference Hessian to precondition DFT's relaxation, 5 runs: from 10 s to 14 s (both of those: 8 atoms) on 4 vCPUs (AMD EPYC), summing to 60 s.", "VASP, r²SCAN relaxation, 4 runs (8 atoms): from 4.9 min (280 k-points, 2 steps) to 71 min (280 k-points, spin-polarised, 2 steps) on 16 vCPUs, summing to 2.0 h.", "VASP, r²SCAN relaxation, 2 runs (16 atoms, 140 k-points, spin-polarised, 2 steps): 84 min to 2.4 h each on 32 vCPUs.", "VASP, r²SCAN single point with band energies (8 atoms, 280 k-points, bands at 138 k-points, spin-polarised): 15 min on 16 vCPUs (AMD EPYC).", "Together these used 479 vCPU-hours."]}}], "notes_on_the_results": {"notes": ["By their coarse meshes of k-points, the list's energies can be several meV off.", "The polarisation is averaged over about 0.1 eV, and is negative since it favours the minority spin.", "The magnetic order is undecided, since the lowest states are too close to rank with confidence. One of them has opposed spins and no net moment, and the values are for another. DFT often gives a metal weak moments that the real one lacks, so this one's may not be real.", "No state is clearly lower than this one, of those found from ten collinear starts. The list's distances and energies, per magnetic atom, are from rougher runs with fewer k-points, on the structure relaxed from parallel spins. With the full k-points, and relaxed only where that promised a gain, the best other state lies 0.2 meV per magnetic atom lower. That is so slight that parallel spins are shown by convention. The list leaves out the state without moments, which lies at +11.5. The atoms that count as magnetic here are 1/3 of the Ti."]}}